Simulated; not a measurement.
{"formula": "Al2S3", "space_group": "I4_1/amd", "property": "band gap", "method": {"name": "HSE06, without phonons or spin–orbit coupling, but for the values that name the coupling", "program": "dft", "known_error": "In our tests on 150 semiconductors to which it gave 1 to 4 eV, HSE06 missed the measured gap by 0.3 eV on average, and was up to about 1 eV too narrow in ionic ones."}, "notes": ["Whether the gap is direct is left open, since the calculated cell is nearly 3 copies of a smaller one, whose bands it folds together."], "values": {"band_gap_eV": 2.59, "gap_type": null, "least_direct_gap_eV": null, "band_gap_with_spin_orbit_eV": 2.59}, "measured": ["Measured on Al2S3 (P61): band gap 4.1 eV.", "Measured on Al2S3 (α, P61): band gap 4.1 eV (300 K).", "Measured on Al2S3 (wurtzite): band gap 4.1 eV (298 K)."], "structure": {"origin_choice": 2, "cell": {"a": 7.05, "c": 29.953}, "sites": [["Al", "8c", 0, 0, 0], ["Al", "8e", 0, 0.25, 0.2047], ["Al", "16h", 0, 0.0206, 0.6683], ["S", "16h", 0, 0.0073, 0.7496], ["S", "16h", 0, 0.013, 0.078], ["S", "16h", 0, 0.0192, 0.4131]], "relaxed_in": "r²SCAN", "starting_structure": "a calculated one from the Materials Project"}, "ground_state": {"method": "r²SCAN", "program": "dft", "energy_above_hull_meV_per_atom": 0, "band_gap_eV": 2.07, "magnetic_order": "none"}, "notes_on_the_results": {"notes": ["Spin–orbit coupling doesn't change the gap in r²SCAN on this structure, and so is taken not to change HSE06's."]}, "run_times": {"this_property": ["HSE06 single point with band energies (40 atoms, 25 k-points, bands at 1 k-point): 2.9 min on 32 vCPUs (AMD EPYC).", "r²SCAN+SOC single point with band energies (40 atoms, 25 k-points, with a search for the band edges): 26 min on 16 vCPUs (AMD EPYC).", "Together these used 8.4 vCPU-hours.", "Of these, the runs added for a study of the band edges with spin–orbit coupling used 6.9 vCPU-hours."]}}